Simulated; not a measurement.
{"formula": "C4H4BrCsN2O3", "space_group": "P2_1/c", "property": "lattice thermal conductivity", "of": {"temperature_K": 600}, "method": {"name": "the phonons' Boltzmann equation with three-phonon, four-phonon and isotope scattering, and wave-like tunnelling between branches, on forces from r²SCAN+rVV10", "program": "The DFT code, phono3py 4.13 and FourPhonon 1.3, with our own scripts for the force constants", "known_error": "In our tests near 300 K, some in PBEsol, crystals that were too anharmonic for this method or had imaginary modes came out at 0.3 to 4 times the measured value."}, "notes": ["Wavevectors q are in the reciprocal axes of the conventional cell.", "The remaining notes are on the crystal's structure and ground state.", "The gap in r²SCAN+rVV10 is typically 20 to 30% too narrow, by our tests."], "caution": "Some of these results are doubtful; see the notes after them.", "values": {"conductivity_W_per_m_K": null}, "structure": {"cell": {"a": 8.974, "b": 9.06, "c": 13.546, "beta": 131.85}, "sites": [["Cs", "4e", 0.1399, 0.1088, 0.3651], ["C", "4e", 0.233, 0.6356, 0.6608], ["C", "4e", 0.3432, 0.7296, 0.1762], ["C", "4e", 0.3399, 0.5116, 0.5573], ["C", "4e", 0.3995, 0.7234, 0.0943], ["O", "4e", 0.1416, 0.6288, 0.6981], ["O", "4e", 0.3641, 0.1045, 0.0226], ["O", "4e", 0.4548, 0.6109, 0.0779], ["N", "4e", 0.2517, 0.5135, 0.6095], ["N", "4e", 0.3962, 0.6444, 0.5429], ["H", "4e", 0.2002, 0.0871, 0.1128], ["H", "4e", 0.2641, 0.6289, 0.1621], ["H", "4e", 0.4861, 0.7313, 0.2799], ["H", "4e", 0.4683, 0.6382, 0.5079], ["Br", "4e", 0.126, 0.1801, 0.6315]], "relaxed_in": "r²SCAN+rVV10", "starting_structure": "a measured one from the Crystallography Open Database"}, "ground_state": {"method": "r²SCAN+rVV10", "program": "dft", "energy_above_hull_meV_per_atom": 86, "magnetic_order": "none"}, "notes_on_the_results": {"notes": ["The conductivity isn't settled, since the calculation gives its phonons a mean width of 26.8% of their frequencies, counting none as over 100%, which is too wide for the method, whose limit is 8%. That width may be the method's error, since the crystal has stiff bonds, with phonons up to 3301 cm⁻¹, and where such bonds swing, as in a molecular ion, this method can overstate four-phonon scattering. Without four-phonon scattering, whose calculated rates are unsure once they are so high, the mean width would be 5.9%. The fitted force constants give no imaginary phonon.", "The solution itself came to 1.06 W/(m K), as a mean over directions. That and the figures below may be far off, and count as no values. In our tests, crystals that were too anharmonic mostly came out at 0.4 to 0.9 times their measured conductivities, but CuI at 4 times. The force constants were fitted to the forces in 70 randomly displaced supercells, with Born charges found by perturbation theory with r²SCAN.", "By direction, the solution came to 1.14 W/(m K) along a, 1.19 along b and 1.05 along c, and its principal values are 0.84, 1.16 and 1.19. The lowest lies 13° from the normal to a and b.", "The heat capacity is 2.10 MJ/(m³ K). In displacements as large as classical thermal motion's, the cubic forces are 18% of the harmonic ones. The strongest bonds set that figure, which says little of a loosely held atom. Over all the modes, most of which carry little heat, the phonons' widths are on average 26.8% of their frequencies, and would be 5.9% without four-phonon scattering. Four-phonon collisions make 45% of the scattering of those that carry the heat.", "Half of the heat is carried by phonons below 25 cm⁻¹, and nine tenths below 58, in a spectrum that reaches 3301 and whose widest gap runs from 1764 to 2974. Half is carried by free paths of over 3.8 nm, in modes that hold 0.36% of the heat capacity. Half is carried by phonons that are faster than 1.5 km/s, and half by those that live longer than 2.4 ps. These medians follow whichever modes still carry the heat, so more scattering can raise them.", "By frequency, 28% of the heat is carried below 20 cm⁻¹, and from there, in steps of 10 cm⁻¹, the shares are 37, 15, 8, 3, 2, 1 and 1%, with 5% above 90. By branch, counted from the lowest at each wavevector, the first 6 carry 25, 26, 19, 3, 7 and 2%, and the other 174 together 19%.", "These are the 8 modes with the largest shares of the heat on this mesh of 75 wavevectors, each with its number of equivalent wavevectors, its frequency, speed and lifetime, and their joint share: branch 3 at q = (1/5, 0, −1/15), ×2, 26 cm⁻¹, 3.1 km/s, 3.0 ps, 6.9%; branch 3 at q = (0, 1/5, 0), ×2, 23 cm⁻¹, 2.8 km/s, 3.9 ps, 5.7%; branch 5 at q = (1/5, 0, −2/5), ×2, 36 cm⁻¹, 3.3 km/s, 1.4 ps, 4.2%; branch 2 at q = (1/5, 0, −2/5), ×2, 20 cm⁻¹, 2.0 km/s, 3.6 ps, 4.1%; branch 2 at q = (0, 1/5, 0), ×2, 15 cm⁻¹, 2.0 km/s, 4.8 ps, 3.8%; branch 2 at q = (0, 0, 1/3), ×2, 18 cm⁻¹, 1.7 km/s, 4.3 ps, 3.4%; branch 1 at q = (0, 1/5, 0), ×2, 11 cm⁻¹, 1.5 km/s, 7.5 ps, 3.2%; branch 1 at q = (0, 1/5, 1/3), ×4, 18 cm⁻¹, 1.3 km/s, 4.2 ps, 3.0%. The modes nearest Γ also stand for the longer waves that the mesh misses, so their shares, and those of the lowest frequencies, depend on the mesh. The four-phonon rates are sampled at random, so the lifetime and share of a mode that is scattered mostly that way can be far off.", "It would be 11% higher without four-phonon scattering, the same with one isotope of each element, and the same by relaxation times. Tunnelling between modes gives 90% of it, or 0.96 W/(m K), which is left out of the shares of the heat above. Our own correction for the longest sound waves, which phono3py's mesh samples poorly, gives 2% of the conductivity. In grains of 100 nm, whose walls scatter every phonon, it is 1.06 W/(m K), or 100% as much. That includes 0.96 W/(m K) of tunnelling, which was calculated again with the walls' scattering added to the modes' widths. Of the heat in those grains, tunnelling aside, half is carried below 25 cm⁻¹ and nine tenths below 61, and the lowest three branches carry 68%. With tunnelling, the conductivity within such a grain is 1.14 W/(m K) along a, 1.18 along b and 1.05 along c. Tunnelling isn't calculated again for the mean values without four-phonon scattering and with one isotope of each element, but is held at 0.96 W/(m K).", "By the fitted force constants, the lowest optical mode at Γ is 35 cm⁻¹, with 60% of its kinetic energy on Cs, 16% on O and 10% on C; and the lowest mode of the waves that double the cell, at q = (0, 0, 1/2), is 24 cm⁻¹, with 39% of its kinetic energy on Cs, 21% on Br, 16% on O and 15% on C. Under 40 cm⁻¹ the fit can be off by tens of cm⁻¹, and can hide a weak instability. A mode can be low because its atoms are heavy, so these shares needn't show which atom is held most loosely.", "At 600 K its phonons are strongly damped. Heat then also shifts their frequencies, which is left out, and can change the value by a third or more. The widths and the four-phonon share may be too high, and the conductivity too low, since the crystal has stiff bonds, with phonons up to 3301 cm⁻¹, and where such bonds swing, as in a molecular ion, this method can overstate four-phonon scattering. Hydrogen's zero-point motion is large, and its effect on the force constants is left out. In our test, r²SCAN gave LiH 1.5 times its measured conductivity, and NaH 3 times a pressed pellet's.", "A separate calculation of its harmonic spectrum, by frozen waves, found no imaginary mode at its own wavevectors."]}, "run_times": {"this_property": ["Drawing of randomly displaced supercells: 12 s on 4 vCPUs (AMD EPYC).", "r²SCAN+rVV10 single point, 74 runs: from 11 s (180 atoms, 1 k-point) to 59 s (300 atoms, 4 k-points) on 16 vCPUs, summing to 31 min.", "r²SCAN DFPT permittivity and Born charges with their ground state (60 atoms, 12 k-points, further k-points of its own for the field's response): 44 s on 16 vCPUs (AMD EPYC).", "phono3py and FourPhonon, phonon Boltzmann transport with three-phonon scattering and randomly sampled four-phonon processes, after a fit of force constants to given forces (60 atoms, 75 three-phonon q-points): 26 min on 32 vCPUs (AMD EPYC).", "Together these used 22 vCPU-hours."]}}